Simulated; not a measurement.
{"formula": "Ba3Au8Bi3", "space_group": "C2/m", "property": "electric field gradients and quadrupole couplings", "method": {"name": "r²SCAN+rVV10", "program": "dft", "known_error": "These runs use's own PAW data, which differ from the ground state's."}, "notes": ["Spin–orbit coupling is left out, which can move the gradients at and beside Au and Bi. In our tests it moved some heavy elements' by next to nothing, and Bi's in Bi₂Se₃ by over half."], "caution": "Some of these results are doubtful; see the notes after them.", "values": {"sites": {"Ba1": {"Vzz_1e21_V_per_m2": -4.47, "asymmetry": 0.62, "isotope": "137Ba", "quadrupole_coupling_size_MHz": 25.5, "highest_NQR_line_MHz": 13.6}, "Ba2": {"Vzz_1e21_V_per_m2": -2.81, "asymmetry": 0.65, "isotope": "137Ba", "quadrupole_coupling_size_MHz": 16.0, "highest_NQR_line_MHz": 8.57}, "Au1": {"Vzz_1e21_V_per_m2": 29.6, "asymmetry": 0.39, "isotope": "197Au", "quadrupole_coupling_size_MHz": 392, "highest_NQR_line_MHz": 201}, "Au2": {"Vzz_1e21_V_per_m2": -10.4, "asymmetry": 0.64, "isotope": "197Au", "quadrupole_coupling_size_MHz": 137, "highest_NQR_line_MHz": 73.3}, "Au3": {"Vzz_1e21_V_per_m2": 29.5, "asymmetry": 0.14, "isotope": "197Au", "quadrupole_coupling_size_MHz": 391, "highest_NQR_line_MHz": 196}, "Au4": {"Vzz_1e21_V_per_m2": 11.3, "asymmetry": 0.57, "isotope": "197Au", "quadrupole_coupling_size_MHz": 150, "highest_NQR_line_MHz": 78.7}, "Bi1": {"Vzz_1e21_V_per_m2": -52.0, "asymmetry": 0.62, "Vzz_axis": "at 48° to its shortest bond (to Au)", "isotope": "209Bi", "quadrupole_coupling_size_MHz": 530, "highest_NQR_line_MHz": 85.5}, "Bi2": {"Vzz_1e21_V_per_m2": -12.5, "asymmetry": 0.95, "Vzz_axis": "along b", "isotope": "209Bi", "quadrupole_coupling_size_MHz": 128, "highest_NQR_line_MHz": 19.6}}}, "structure": {"cell": {"a": 17.991, "b": 4.756, "c": 10.231, "beta": 123.76}, "sites": [["Ba", "2a", 0, 0, 0], ["Ba", "4i", 0.3037, 0, 0.3428], ["Au", "4i", 0.117, 0, 0.378], ["Au", "4i", 0.1316, 0, 0.8435], ["Au", "4i", 0.3568, 0, 0.7286], ["Au", "4i", 0.4926, 0, 0.2924], ["Bi", "2c", 0, 0, 0.5], ["Bi", "4i", 0.3262, 0, 0.9726]], "relaxed_in": "r²SCAN+rVV10", "starting_structure": "a calculated one from the Alexandria database"}, "ground_state": {"method": "r²SCAN+rVV10", "program": "dft", "energy_above_hull_meV_per_atom": 66, "magnetic_order": "none"}, "notes_on_the_results": {"notes": ["The gradients are for atoms at rest. Vzz is the tensor's principal value of largest size. A coupling is the size of eQVzz/h, for the isotope's tabulated quadrupole moment Q (Stone, IAEA, INDC(NDS)-0833, 2021, and for Bi arXiv:2503.19488). A site's number counts its element's sites in the structure's order.", "At Bi2, a coarser mesh of k-points changes the gradient by 8%.", "By Löwdin's projections in the DFT code, Bi1's p orbital along the axis of Vzz holds 1.28 electrons, and the two across it 1.12 each on average; Bi2's p orbital along the axis of Vzz holds 1.21 electrons, and the two across it 1.17 each on average. These counts move charge from anions to cations, so they compare only between sites with like neighbours, and to about 0.03 electron. In our tests an imbalance of under 0.2 electron followed the gradient poorly.", "The gradient at Au1, Au2, Au3 and Au4 is less sure than the known error says. Those of linear gold(I) were 11 to 38% too small, and those of square-planar gold(III) up to 1.9 mm/s off, most of all where the measured one is near zero.", "At Ba1, Ba2, Au1, Au2, Au3 and Au4, a coarser mesh of k-points may change the gradient by up to a quarter, or by 0.04 × 10²¹ V/m² where it is small.", "Where the asymmetry is near 1, Vzz's sign and axis say little."]}, "run_times": {"this_property": ["r²SCAN+rVV10 single point with electric field gradients (14 atoms, 540 k-points): 41 s on 16 vCPUs (Intel Xeon).", "r²SCAN+rVV10 single point with electric field gradients on a coarser k-mesh as a check (14 atoms, 288 k-points): 2.4 min on 4 vCPUs (Intel Xeon).", "r²SCAN+rVV10 single point (14 atoms, 288 k-points): 32 s on 16 vCPUs (AMD EPYC).", "Together these used 29 vCPU-minutes."]}}